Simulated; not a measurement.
{"formula": "AgCrHfS4", "space_group": "Imma", "property": "lattice thermal conductivity", "of": {"temperature_K": 600}, "method": {"name": "the phonons' Boltzmann equation with three-phonon, four-phonon and isotope scattering but none by spins, and wave-like tunnelling between branches, on forces from r²SCAN", "program": "The DFT code, phono3py 4.13 and FourPhonon 1.3, with our own scripts for the force constants", "known_error": "In our test of r²SCAN near 300 K on 7 crystals with such strongly damped phonons, it was typically a factor of 1.4 from the measured value, and mostly too low. None of those was a metal or a magnet, or held hydrogen."}, "notes": ["The crystal is taken as perfectly ordered, and any mixing of its elements on one kind of site, as in a solid solution, would usually lower the conductivity, and greatly if their masses differ widely.", "The conductivity is a mean over directions, for the perfect lattice as it is at 0 K, whether or not that survives to this temperature.", "The force constants were fitted to the forces in 50 randomly displaced supercells, with Born charges found by perturbation theory with PBEsol+U, on the crystal as relaxed in that, with a U of 2.8 eV on Cr.", "The forces are those of the antiferromagnetic state that was calculated, at 0 K. Heat that the spins carry is left out, and so is their scattering of phonons. That scattering would lower the lattice's part, above all where the spins are disordered. In our test at 300 K, MnF₂, MnO and MnTe, and NiO and Fe₂O₃ with a U, came out at 0.7 to 1.4 times their measured conductivities, but Cr₂O₃ at 3.4 times.", "The strongest bonds set the cubic forces' share, which says little of a loosely held atom.", "The carriers' medians are weighted by the heat that each mode carries, and that of the free path needn't be the product of the other two. These medians follow whichever modes still carry the heat, so more scattering can raise them.", "Branches are counted from the lowest at each wavevector.", "The phonons' mesh has 630 wavevectors, and a listed mode's share of the heat is that of all its equivalent wavevectors together. The modes nearest Γ also stand for the longer waves that the mesh misses, so their shares, and those of the lowest frequencies, depend on the mesh. The four-phonon rates are sampled at random, so the lifetime and share of a mode that is scattered mostly that way can be far off.", "Tunnelling between branches is in the conductivity, and is left out of the shares of the heat and of the medians.", "An element's sites are numbered in the order in which the structure lists them.", "The heat capacity and the diffusivity too are the vibrations' alone.", "Wavevectors q are in the reciprocal axes of the conventional cell.", "The values leave out spin–orbit coupling.", "The remaining notes are on the crystal's structure and ground state.", "r²SCAN can choose the wrong magnetic order, or give one to a crystal that really has none."], "caution": "Some of these results are doubtful; see the notes after them.", "structure": {"cell": {"a": 7.363, "b": 7.47, "c": 10.381}, "sites": [["Ag", "4e", 0, 0.25, 0.6371], ["Cr", "4c", 0.25, 0.25, 0.25], ["Hf", "4a", 0, 0, 0], ["S", "8h", 0, 0.0348, 0.2436], ["S", "8i", 0.2352, 0.25, 0.0132]], "relaxed_in": "r²SCAN", "starting_structure": "a calculated one from the Materials Project"}, "values": {"conductivity_W_per_m_K": 1.6, "conductivity_by_axis_W_per_m_K": {"a": 1.9, "b": 1.7, "c": 1.2}, "isotopically_pure_conductivity_W_per_m_K": 1.6, "conductivity_in_100_nm_grains_W_per_m_K": 1.2, "conductivity_by_axis_within_one_100_nm_grain_W_per_m_K": {"a": 1.4, "b": 1.3, "c": 0.82}, "frequency_below_which_heat_is_carried_in_100_nm_grains_cm-1": {"50%": 42, "90%": 191}, "percent_of_heat_by_the_lowest_three_branches_in_100_nm_grains": 58, "lattice_thermal_diffusivity_mm2_per_s": 0.8, "isochoric_heat_capacity_MJ_per_m3_K": 1.98, "heat_carriers": {"median_free_path_nm": 22, "median_speed_km_per_s": 2.2, "median_lifetime_ps": 10, "percent_of_heat_capacity_that_carries_half_the_heat": 0.53}, "frequency_below_which_heat_is_carried_cm-1": {"50%": 37, "90%": 164}, "percent_of_heat_by_frequency_cm-1": {"0 to 25": 28, "25 to 50": 40, "50 to 75": 6, "75 to 100": 5, "100 to 125": 5, "125 to 150": 5, "150 to 175": 1, "175 to 200": 3, "200 to 225": 2, "over 225": 4}, "percent_of_heat_by_branch": {"1": 21, "2": 28, "3": 19, "4": 2, "5": 1, "6": 2, "7 to 42": 25}, "modes_that_carry_the_most_heat": [{"branch": 3, "at": "q = (1/9, 0, 0)", "equivalent_wavevectors": 2, "frequency_cm-1": 23, "speed_km_per_s": 4.3, "lifetime_ps": 40, "percent_of_heat": 3.6}, {"branch": 3, "at": "q = (1/9, 1/7, 0)", "equivalent_wavevectors": 4, "frequency_cm-1": 37, "speed_km_per_s": 4.5, "lifetime_ps": 15, "percent_of_heat": 3.3}, {"branch": 2, "at": "q = (0, 0, 1/5)", "equivalent_wavevectors": 2, "frequency_cm-1": 16, "speed_km_per_s": 2.4, "lifetime_ps": 83, "percent_of_heat": 3.2}, {"branch": 3, "at": "q = (0, 0, 1/5)", "equivalent_wavevectors": 2, "frequency_cm-1": 27, "speed_km_per_s": 4.1, "lifetime_ps": 25, "percent_of_heat": 3.0}, {"branch": 2, "at": "q = (1/9, 0, 0)", "equivalent_wavevectors": 2, "frequency_cm-1": 13, "speed_km_per_s": 2.5, "lifetime_ps": 93, "percent_of_heat": 2.8}, {"branch": 3, "at": "q = (0, 1/7, 0)", "equivalent_wavevectors": 2, "frequency_cm-1": 32, "speed_km_per_s": 4.9, "lifetime_ps": 14, "percent_of_heat": 2.4}, {"branch": 2, "at": "q = (1/9, 1/7, 0)", "equivalent_wavevectors": 4, "frequency_cm-1": 20, "speed_km_per_s": 2.4, "lifetime_ps": 34, "percent_of_heat": 2.2}, {"branch": 3, "at": "q = (1/9, 0, 1/5)", "equivalent_wavevectors": 4, "frequency_cm-1": 37, "speed_km_per_s": 4.1, "lifetime_ps": 12, "percent_of_heat": 2.2}], "heat_capacity_weighted_anharmonic_linewidth_percent_of_frequency": 5.2, "cubic_forces_at_classical_thermal_displacements_percent_of_harmonic": 27, "four_phonon_percent_of_heat_carrying_phonons_scattering": 17, "tunnelling_percent_of_conductivity": 14}, "ground_state": {"method": "r²SCAN", "program": "dft", "energy_above_hull_meV_per_atom": 3, "magnetic_order": "antiferromagnetic"}, "notes_on_the_results": {"notes": ["The conductivity would be 19% higher without four-phonon scattering, and unchanged in the relaxation-time approximation.", "Our own correction for the longest sound waves, which phono3py's mesh samples poorly, gives 13% of the conductivity.", "The grains' walls are taken to scatter every phonon. The conductivity in grains includes 0.22 W/(m K) of tunnelling, which was calculated again with the walls' scattering added to the modes' widths. The values by axis within one grain include tunnelling.", "Tunnelling isn't calculated again for the mean values without four-phonon scattering and with one isotope of each element, but is held at 0.22 W/(m K).", "By the fitted force constants, the lowest optical mode at Γ is 50 cm⁻¹, moving the atoms mostly along a, with 92% of its kinetic energy on Hf; and the lowest mode of the waves that double the cell, at q = (1/2, 0, 1/2), is 29 cm⁻¹, moving the atoms mostly along b, with 73% of its kinetic energy on Hf and 17% on S (14% on S2). Under 40 cm⁻¹ the fit can be off by tens of cm⁻¹, and can hide a weak instability. A mode can be low because its atoms are heavy, so these shares needn't show which atom is held most loosely.", "At 600 K its phonons are strongly damped. Heat then also shifts their frequencies, which is left out, and can change the value by a third or more.", "A separate calculation of its harmonic spectrum, by frozen waves, found no imaginary mode at its own wavevectors.", "The remaining notes are on the crystal's structure and ground state.", "Learned potentials relaxed some other structures of this formula and put them higher, and DFT didn't calculate them, so one may still be lower.", "Without a U, the gap in r²SCAN of a compound with moments on an open d shell can be several times too narrow."]}, "run_times": {"this_property": ["Drawing of randomly displaced supercells: 2 s on 4 vCPUs (AMD EPYC).", "r²SCAN single point, 54 runs (spin-polarised): from 27 s (84 atoms, 4 k-points) to 5.3 min (140 atoms, 4 k-points) on 16 vCPUs, summing to 73 min.", "PBEsol+U single point (28 atoms, 3×3×3 k-mesh, spin-polarised): 27 s on 4 vCPUs (AMD EPYC).", "PBEsol+U single point, 2 runs (28 atoms, spin-polarised): 25 s (72 k-points) and 35 s (128 k-points) on 16 vCPUs.", "PBEsol+U relaxation (28 atoms, 36 k-points, spin-polarised, 6 steps): 60 s on 16 vCPUs (Intel Xeon).", "PBEsol+U single point with band energies, 2 runs (28 atoms, 72 k-points, spin-polarised): 19 s (bands at 4 k-points) and 73 s (bands at 72 k-points) on 16 vCPUs (AMD EPYC).", "PBEsol+U DFPT permittivity and Born charges with their ground state (28 atoms, 72 k-points, further k-points of its own for the field's response, spin-polarised): 7.4 min on 16 vCPUs (AMD EPYC).", "phono3py and FourPhonon, phonon Boltzmann transport with three-phonon scattering and randomly sampled four-phonon processes, after a fit of force constants to given forces (14 atoms, 630 three-phonon q-points): 4.2 min on 16 vCPUs (Intel Xeon).", "Together these used 24 vCPU-hours."]}}